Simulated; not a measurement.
{"formula": "PtCu7", "space_group": "Fm-3m", "property": "Bader charges", "method": {"name": "r²SCAN, with Bader's analysis of the density", "program": "our DFT code", "known_error": "In our tests on over 100 crystals, our DFT code's and VASP's mean charges of an element differed by 0.01 e in the median, and by about 0.3 e at most, in perchlorates, where our DFT code's match a calculation with all the electrons."}, "notes": ["Sites are numbered by element in the order of the structure's list, and are given only where an element's atoms differ by 0.05 e or more.", "A Bader charge is not an oxidation state: in a salt it's usually smaller, and in an alloy it also counts how the atoms share the space.", "Our own script averages the atoms' charges, and gives any maximum of the density on a bond between two like atoms of a non-metal or metalloid to those atoms.", "Electrons between the atoms, as in an electride, count as an atom's unless the density has a maximum there.", "The values leave out spin–orbit coupling."], "structure": {"cell": {"a": 7.275}, "sites": [["Pt", "4a", 0, 0, 0], ["Cu", "4b", 0.5, 0.5, 0.5], ["Cu", "24d", 0, 0.25, 0.25]], "relaxed_in": "r²SCAN", "starting_structure": "a calculated one from the Alexandria database"}, "values": {"mean_charges_e": {"Pt": -0.75, "Cu": 0.11}, "charges_of_unlike_sites_e": {"Cu1": 0.05, "Cu2": 0.12}, "mean_basin_volumes_Å3": {"Pt": 17.4, "Cu": 11.3}}, "ground_state": {"method": "r²SCAN", "program": "our DFT code", "energy_above_hull_meV_per_atom": 0, "magnetic_order": "none"}, "run_times": {"this_property": ["Our DFT code, r²SCAN single point with Bader charges (8 atoms, 1,024 k-points): 12 s on 4 vCPUs (AMD EPYC)."]}}